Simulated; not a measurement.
{"formula": "SrYPd4In2", "space_group": "P-6m2", "property": "optical response and colour of a metal", "method": {"name": "r²SCAN", "program": "dft", "known_error": "In our tests on 21 metals, its reflectance near 633 nm missed the measured one by 4 percentage points in the median, but by 19 to 28 in copper, TiN and AuAl₂, and in an earlier test by 38 in VN."}, "notes": ["The spectrum is that of independent particles, without local fields or spin–orbit coupling. The free electrons' damping isn't calculated, but taken as 0.1 eV. The transitions between bands are smeared by 0.1 eV, and their lifetimes, which would smooth peaks and dips, are left out.", "A reflectance is a flat surface's at normal incidence, and the colour is that of its mirror reflection in daylight. They and ε are means over polarisations. The film is free-standing and has that mean ε, and the sunlight is AM1.5G. The sphere is far smaller than the wavelength, and a value for a range is a mean over photon energy.", "The lowest plasmon is taken as the first energy at which ε₁ rises through zero with an ε₂ under 2, or under 5 if that zero is sharp. The strongest peak of energy loss can lie far higher. Over 8 eV ε₁ often grazes zero, so the plasmon can be many eV wide, and another zero could have counted. Its energy hasn't been tested against measurement."], "values": {"unscreened_plasma_energy_of_free_electrons_eV": 5.22, "least_unscreened_plasma_energy_over_polarisations_eV": 3.36, "polarisation_of_plasmon_and_onset": "across c", "lowest_plasmon_eV": 10.03, "interband_onset_eV": null, "reflectance_percent": {"450 nm": 40, "550 nm": 45, "633 nm": 61, "650 nm": 64}, "permittivity_at_633_nm": {"ε1": -5.0, "ε2": 9.7}, "interband_ε2": {"0.5 eV": 91, "0.75 eV": 33, "1 eV": 14, "1.25 eV": 8.2, "1.5 eV": 7.8, "2 eV": 9.0, "3 eV": 7.3, "5 eV": 4.6}, "plasmonic_quality_−ε1/ε2_at_633_nm": 0.51, "colour_CIELAB": {"L*": 75, "a*": 7, "b*": 9, "C*": 11}, "sunlight_absorbed_by_an_opaque_piece_percent": 35, "daylight_through_a_10_nm_film_percent": 45, "width_of_hyperbolic_range_eV": 0.0, "absorption_of_a_small_sphere_in_water_um2_per_um3": {"400 to 700 nm": 31, "700 to 1350 nm": 5.0}, "mean_interband_ε2_from_800_to_2500_nm": 24}, "structure": {"cell": {"a": 4.601, "c": 9.477}, "sites": [["Sr", "1a", 0, 0, 0], ["Y", "1d", "1/3", "2/3", 0.5], ["Pd", "2g", 0, 0, 0.3442], ["Pd", "2h", "1/3", "2/3", 0.1986], ["In", "2i", "2/3", "1/3", 0.2643]], "relaxed_in": "r²SCAN", "starting_structure": "a calculated one from the Open Quantum Materials Database"}, "ground_state": {"method": "r²SCAN", "program": "dft", "energy_above_hull_meV_per_atom": 21, "magnetic_order": "none"}, "notes_on_the_results": {"notes": ["The free electrons' plasma energy is 5.22 eV (5.9 across c and 3.4 along c). The plasmon is given for light polarised across c, where the crystal conducts best. That polarisation's ε₁ first rises through zero at 5.02 eV, but with an ε₂ of 4.3 that is too damped to count as a plasmon. With such a loss a zero counts only if its width is under a fifth of its energy, and this one's width is 2.47 eV. The lowest zero that is sharp, or has little loss, is the plasmon at 10.03 eV.", "For light polarised across c, the ε₂ of the transitions between bands is already over 1 at 0.3 eV, the lowest energy that is looked at, so no onset is given. A clear window, in which it stays under 1 just above the plasmon, is looked for only where the plasmon lies under 5 eV.", "At 633 nm, depending on the polarisation, it reflects 63% across c and 57% along c, a contrast of 7 points by the unrounded values.", "The absorption of a small sphere of it in water has no strong, clear peak between 0.5 and 5 eV, but rises to 71 μm² per μm³ by 5 eV. The sphere's plasmon needs ε₁ near −3.5 and a small ε₂.", "From 5.29 eV to 7.46 eV, ε₁ is negative for one polarisation and positive for another, and that is the widest of several such stretches. But to count as hyperbolic it has to be larger in size than ε₂ in both, and no such range is 0.05 eV wide. Within that stretch it comes nearest at 6.60 eV, where ε is −0.68 + 3.1i across c and 1.1 + 3.9i along c."]}, "run_times": {"this_property": ["r²SCAN single point with independent-particle optics (8 atoms, 500 k-points, 141 bands, k·p interpolation between the k-points): 1.7 min on 4 vCPUs (AMD EPYC)."]}}